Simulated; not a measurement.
{"formula": "ZrS2", "space_group": "P6_3mc", "property": "orbital make-up of the electronic states", "method": {"name": "r²SCAN+rVV10, with Löwdin's projections of the states", "program": "our DFT code", "known_error": "In our tests on 61 crystals, our DFT code and VASP agreed within 0.05 eV on a centre and 1 point on a share nine times in ten, but another choice of orbitals often changes a share by 10 to 60% of itself, and typically moves a centre by 0.1 eV, or by 0.3 for an early metal's d and 0.7 for a metal's p."}, "notes": ["Our DFT code projects the states on free atoms' orbitals, made orthogonal by Löwdin's method, and our own script averages over energy, so counts and shares are approximate.", "A shell's centre is the mean energy of the middle 80% of its filled states, over all its element's atoms, and its marks are the means around their 10% and 90% points. Its count includes its share of the bonds, so a formally empty shell has one too.", "Energies are from the valence-band top, and states are counted down to −17 eV. A shell may have gaps between its marks, so its centre is a mean and needn't be a level. Weight in a distant band can pull a mark far out, and the centre too.", "The shares of the highest filled and the lowest empty state are means over any states that are degenerate with them. Those within 0.3 eV can differ, since a flatter band nearby can outweigh that state.", "The rest of the states lies in shells that aren't named, such as most elements' outer s, or in no orbital, as between the atoms. Most metals' empty p shells aren't projected on, so their neighbours' counts and shares take in part of that weight.", "The remaining notes are on the crystal's structure and ground state.", "The gap in r²SCAN+rVV10 is typically 20 to 30% too narrow, by our tests."], "values": {"filled_shells": {"Zr 4d": {"electrons_per_atom": 2.6, "centre_eV": null, "lower_mark_eV": null, "upper_mark_eV": -1.6}, "S 3p": {"electrons_per_atom": 4.6, "centre_eV": -2.33, "lower_mark_eV": -3.8, "upper_mark_eV": -0.8}}, "shares_within_0.3_eV_of_the_valence_band_top_percent": {"S 3p": 96, "Zr 4d": 2, "the rest": 2}, "shares_within_0.3_eV_of_the_conduction_band_bottom_percent": {"Zr 4d": 73, "S 3p": 19, "the rest": 7}, "shares_of_the_highest_filled_state_percent": {"S 3p": 98, "the rest": 2}, "shares_of_the_lowest_empty_state_percent": {"Zr 4d": 74, "S 3p": 18, "the rest": 8}}, "structure": {"cell": {"a": 3.677, "c": 11.854}, "sites": [["Zr", "2b", "1/3", "2/3", 0], ["S", "2a", 0, 0, 0.1216], ["S", "2b", "1/3", "2/3", 0.3785]], "relaxed_in": "r²SCAN+rVV10", "starting_structure": "a calculated one from the Open Quantum Materials Database"}, "ground_state": {"method": "r²SCAN+rVV10", "program": "our DFT code", "energy_above_hull_meV_per_atom": 0, "magnetic_order": "none"}, "notes_on_the_results": {"notes": ["Part of Zr 4d lies far down, among the s bands, which pull its lower mark down to −10.1 eV, and can pull its centre too, which comes out at −3.42 eV, so neither is given as a value.", "The remaining notes are on the crystal's structure and ground state.", "The crystal's relaxation began in space group Cmc2_1 with 6 atoms in the primitive cell, and ended within 0.03 Å of the higher symmetry of space group P6_3mc."]}, "run_times": {"this_property": ["Our DFT code, r²SCAN+rVV10 single point with density of states (6 atoms, 192 k-points, 1,445-point k-mesh for the density of states): 11 s on 16 vCPUs (AMD EPYC)."]}}